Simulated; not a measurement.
{"formula": "AlSnSbO6", "space_group": "P-31c", "property": "electric field gradients and quadrupole couplings", "method": {"name": "r²SCAN", "program": "dft", "known_error": "In our tests on 74 crystals, 83 quadrupole couplings of various elements lay typically 10% from the measured ones, and within 25% four times in five, though small ones can be far off."}, "notes": ["The gradients are for atoms at rest. Vzz is the tensor's principal value of largest size. A coupling is the size of eQVzz/h, for the isotope's tabulated quadrupole moment Q (Stone, IAEA, INDC(NDS)-0833, 2021).", "Spin–orbit coupling is left out, which can move the gradients at and beside Sn and Sb. In our tests it moved some heavy elements' by next to nothing, and Bi's in Bi₂Se₃ by over half.", "The remaining notes are on the crystal's structure and ground state.", "The gap in r²SCAN is typically 20 to 30% too narrow, by our tests."], "structure": {"cell": {"a": 4.997, "c": 8.867}, "sites": [["Al", "2c", "1/3", "2/3", 0.25], ["Sn", "2b", 0, 0, 0], ["Sb", "2d", "2/3", "1/3", 0.25], ["O", "12i", 0.0113, 0.3521, 0.1323]], "relaxed_in": "r²SCAN", "starting_structure": "a calculated one from the Alexandria database"}, "values": {"sites": {"Al": {"Vzz_1e21_V_per_m2": 0.38, "asymmetry": 0.0, "isotope": "27Al", "quadrupole_coupling_size_MHz": 1.34, "highest_NQR_line_MHz": 0.402}, "Sn": {"Vzz_1e21_V_per_m2": -1.01, "asymmetry": 0.0}, "Sb": {"Vzz_1e21_V_per_m2": 4.24, "asymmetry": 0.0, "Vzz_axis": "along c", "isotope": "121Sb", "quadrupole_coupling_size_MHz": 55.7, "highest_NQR_line_MHz": 16.7}, "O": {"Vzz_1e21_V_per_m2": -10.6, "asymmetry": 0.77, "isotope": "17O", "quadrupole_coupling_size_MHz": 6.57, "highest_NQR_line_MHz": 1.8}}}, "ground_state": {"method": "r²SCAN", "program": "dft", "energy_above_hull_meV_per_atom": 42, "magnetic_order": "none"}, "notes_on_the_results": {"notes": ["By Löwdin's projections, Sb's p orbital along the axis of Vzz holds 0.58 electrons, and the two across it 0.58 each on average. These counts move charge from anions to cations, so they compare only between sites with like neighbours, and to about 0.03 electron. In our tests an imbalance of under 0.2 electron followed the gradient poorly."]}, "run_times": {"this_property": ["r²SCAN single point with electric field gradients (18 atoms, 320 k-points): 11 s on 4 vCPUs (AMD EPYC).", "r²SCAN single point (18 atoms, 320 k-points): 16 s on 4 vCPUs (AMD EPYC).", "Together these used 1.8 vCPU-minutes."]}}